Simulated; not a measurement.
{"formula": "Tl3Y2USe6", "space_group": "C2/m", "property": "magnetic ordering temperature, exchange couplings and magnons", "method": {"name": "r²SCAN+rVV10 fit to collinear orders' energies, with a classical Monte Carlo", "program": "The DFT code and UppASD 6.0.2", "known_error": "Our tests had too few crystals with such spins to give its error."}, "notes": ["These values belong to the calculated collinear order, which may well not be the real one, and another order would have others.", "The couplings are from the energies of collinear orders, with the relaxed crystal held. 10 runs were made, in cells of up to 24 atoms. The k-meshes have 30 to 32 points.", "The Curie–Weiss temperature is much rougher than an ordering temperature, and can have the wrong sign where couplings compete.", "With the same couplings, quantum spins S would have mean-field and Curie–Weiss temperatures (S + 1)/S times as large as these classical ones.", "The remaining notes are on the crystal's structure and ground state.", "A partly filled 5f shell has several states in r²SCAN, and a calculation can end in one that is up to 0.1 eV per atom above the lowest, with another gap and another ranking of the magnetic orders.", "The ground state's moments on uranium are the spins alone, without the orbital moments that spin–orbit coupling brings. The real moments on uranium, and their order, may be quite different, or they may vanish.", "r²SCAN puts the filled 5f levels of uranium too high and the empty ones too low, so the real gap may be much wider than r²SCAN's.", "r²SCAN+rVV10 can choose the wrong magnetic order, or give one to a crystal that really has none."], "caution": "Some of these results are doubtful; see the notes after them.", "structure": {"cell": {"a": 7.237, "b": 12.53, "c": 8.078, "beta": 107.37}, "sites": [["Tl", "2a", 0, 0, 0], ["Tl", "4g", 0, 0.3348, 0], ["Y", "4h", 0, 0.1668, 0.5], ["U", "2d", 0, 0.5, 0.5], ["Se", "4i", 0.229, 0, 0.707], ["Se", "8j", 0.2395, 0.33, 0.7085]], "relaxed_in": "r²SCAN+rVV10", "starting_structure": "a calculated one from the Alexandria database"}, "values": {"neel_temperature_K": null}, "ground_state": {"method": "r²SCAN+rVV10", "program": "dft", "energy_above_hull_meV_per_atom": 8, "magnetic_order": "antiferromagnetic", "kind_of_order_is_decided_in_this_method": false}, "notes_on_the_results": {"notes": ["Those differ slightly, which adds to the error of any difference between the runs, and can by itself fail a check.", "The fit is too poor for any of the figures below to be given as a value. Such a misfit comes from couplings of more than two spins, from orbitals that are filled differently in different orders, or from longer couplings than could be fitted.", "They are fitted to E = −Σ J e·e over pairs of unit vectors, so a positive J favours parallel spins. There are 4 couplings, out to 9.1 Å, which take in those of longer bonds. Of the couplings, 3 are too small to tell from none, and taken as none. The fit misses the energies by 0.25 meV per spin, where those energies span 1.3 meV per spin. The spins are U 3.0 μB, by the orders' net moments. Spin–orbit coupling is left out, and the functional describes the f moments of U badly, so what follows may be far from the truth.", "The chief couplings in meV, each with the first atom's number of such neighbours and how their spins lie: U–U −0.41 (2 at 9.10 Å, opposed).", "All of one atom's couplings add up to: U +0.83 meV. In such a sum each counts as positive where it favours this order. In the model, parallel spins lie 0.83 meV per spin above this order, with the structure held.", "In the model this order is stable against every small turn, so no spiral, canting or other order lies lower.", "In a classical Monte Carlo (UppASD) it orders at 0.10 K, against 3.2 K in mean field. Its couplings of over a twentieth of the strongest join the spins only into chains. The Monte Carlo's figure then rests on what little holds the order together, and on the shape of the sample that was simulated, so it isn't given as a value. Whether and where the real crystal orders would also depend on quantum fluctuations and on the anisotropy, which is left out. The Curie–Weiss temperature is −3.2 K for these classical spins.", "Magnons, by UppASD's linear spin-wave theory without anisotropy: their band is 0.55 meV wide, and long waves travel at 0.76 km/s in the fastest direction. The long waves' speed in the slowest direction couldn't be settled. But the long waves depend too much on distant couplings for that to be given as a value.", "The remaining notes are on the crystal's structure and ground state.", "The magnetic order is undecided, since the lowest states are too close to rank with confidence.", "The gap depends on the order: in r²SCAN+rVV10 and on the same k-points, another state, with a net moment of 3.0 μB per formula unit, has a gap that is 0.10 eV narrower.", "The ground state's band edges weren't searched for again with spin–orbit coupling, so its gap with that may be too wide."]}, "run_times": {"this_property": ["r²SCAN+rVV10 single point, 4 runs (24 atoms, 32 k-points, spin-polarised): 39 s to 3.2 min each on 16 vCPUs (Intel Xeon), summing to 8.3 min.", "r²SCAN+rVV10 single point, 6 runs (24 atoms, spin-polarised): from 2.4 min to 5.2 min (both of those: 32 k-points) on 16 vCPUs (Intel Xeon), summing to 21 min.", "UppASD, classical Heisenberg Monte Carlo temperature scan with the model's ground state and spin waves (2 spins and 2 couplings per cell, supercells of some thousands of spins): 22 s on 16 vCPUs (AMD EPYC).", "Together these used 7.8 vCPU-hours."]}}